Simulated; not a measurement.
{"formula": "Gd2HfO5", "space_group": "Pnma", "property": "infrared spectrum", "method": {"name": "r²SCAN, from the harmonic vibrations at Γ and the Born charges, with those charges from Berry phases, and with the electronic permittivity in HSE06", "program": "dft", "known_error": "In our tests of r²SCAN on 200 measured infrared and Raman lines of 41 crystals, half of the frequencies were within 1.6% and nine in ten within 7%, soft ones worst, but no intensity was compared with a measurement; none of those tests was on a magnet."}, "notes": ["In our tests HSE06's electronic permittivity was 5% below the measured one in MnO, and 7 to 25% below PBEsol+U's in four oxides.", "By symmetry, the optical modes are 16Ag + 8B1g + 16B2g + 8B3g, seen in Raman spectra alone; 15B1u + 7B2u + 15B3u, seen in infrared spectra alone; and 8Au, seen in neither.", "Only a few kinds of bond are examined in naming a mode's motion, so it may also stretch others.", "The lines are at their harmonic, transverse frequencies. Stability away from Γ wasn't calculated. Intensities are areas, averaged over directions and for a mole of the formula as it's written. A relative one has the largest as 100, and is null where symmetry forbids the line. Brackets give the direction of the field that is absorbed. Only the main shares of the kinetic energy are given.", "The values leave out spin–orbit coupling.", "The remaining notes are on the crystal's structure and ground state.", "The gap in r²SCAN is typically 20 to 30% too narrow, by our tests.", "r²SCAN can choose the wrong magnetic order, or give one to a crystal that really has none."], "caution": "Some of these results are doubtful; see the notes after them.", "structure": {"cell": {"a": 10.725, "b": 3.777, "c": 11.619}, "sites": [["Gd", "4c", 0.1239, 0.25, 0.2257], ["Gd", "4c", 0.131, 0.25, 0.5606], ["Hf", "4c", 0.1657, 0.25, 0.8884], ["O", "4c", 0.2325, 0.25, 0.0522], ["O", "4c", 0.2472, 0.25, 0.7331], ["O", "4c", 0.2635, 0.25, 0.3905], ["O", "4c", 0.4902, 0.25, 0.6509], ["O", "4c", 0.4988, 0.25, 0.1049]], "relaxed_in": "r²SCAN", "starting_structure": "a calculated one from the Alexandria database"}, "values": {"infrared_active_lines": 37, "strongest_line_cm-1": 229, "its_intensity_km_per_mol": 937, "total_intensity_km_per_mol": 6676, "highest_polar_longitudinal_frequency_cm-1": 772, "lines": [{"frequency_cm-1": 55, "symmetry": "Ag", "relative_intensity": null, "raman_active": true, "kinetic_energy": "Hf 52%, Gd 36%"}, {"frequency_cm-1": 66, "symmetry": "Ag", "relative_intensity": null, "raman_active": true, "kinetic_energy": "Gd 62%, Hf 27%"}, {"frequency_cm-1": 66, "symmetry": "B3g", "relative_intensity": null, "raman_active": true, "kinetic_energy": "Gd 48%, Hf 43%"}, {"frequency_cm-1": 71, "symmetry": "B1g", "relative_intensity": null, "raman_active": true, "kinetic_energy": "Hf 52%, Gd 40%"}, {"frequency_cm-1": 72, "symmetry": "B2g", "relative_intensity": null, "raman_active": true, "kinetic_energy": "Gd 49%, Hf 31%, O 19%"}, {"frequency_cm-1": 75, "symmetry": "Au", "relative_intensity": null, "raman_active": false, "kinetic_energy": "Gd 68%, Hf 26%"}, {"frequency_cm-1": 78, "symmetry": "B1u (∥ c)", "relative_intensity": 0, "raman_active": false, "kinetic_energy": "Gd 75%, Hf 16%"}, {"frequency_cm-1": 93, "symmetry": "Au", "relative_intensity": null, "raman_active": false, "kinetic_energy": "Gd 84%"}, {"frequency_cm-1": 95, "symmetry": "B3u (∥ a)", "relative_intensity": 2, "raman_active": false, "kinetic_energy": "Gd 80%"}, {"frequency_cm-1": 97, "symmetry": "B1g", "relative_intensity": null, "raman_active": true, "kinetic_energy": "Gd 92%"}, {"frequency_cm-1": 98, "symmetry": "B2u (∥ b)", "relative_intensity": 0, "raman_active": false, "kinetic_energy": "Gd 81%, Hf 15%"}, {"frequency_cm-1": 99, "symmetry": "Ag", "relative_intensity": null, "raman_active": true, "kinetic_energy": "Gd 82%"}, {"frequency_cm-1": 101, "symmetry": "B3u (∥ a)", "relative_intensity": 0, "raman_active": false, "kinetic_energy": "Gd 57%, Hf 30%"}, {"frequency_cm-1": 103, "symmetry": "B3g", "relative_intensity": null, "raman_active": true, "kinetic_energy": "Gd 82%"}, {"frequency_cm-1": 105, "symmetry": "B1u (∥ c)", "relative_intensity": 2, "raman_active": false, "kinetic_energy": "Gd 53%, Hf 30%, O 17%"}, {"frequency_cm-1": 106, "symmetry": "Au", "relative_intensity": null, "raman_active": false, "kinetic_energy": "Hf 56%, Gd 37%"}, {"frequency_cm-1": 110, "symmetry": "B2g", "relative_intensity": null, "raman_active": true, "kinetic_energy": "Gd 61%, Hf 25%"}, {"frequency_cm-1": 113, "symmetry": "B3g", "relative_intensity": null, "raman_active": true, "kinetic_energy": "Gd 63%, Hf 35%"}, {"frequency_cm-1": 119, "symmetry": "B2u (∥ b)", "relative_intensity": 0, "raman_active": false, "kinetic_energy": "Gd 53%, Hf 45%"}, {"frequency_cm-1": 124, "symmetry": "B1g", "relative_intensity": null, "raman_active": true, "kinetic_energy": "Gd 63%, Hf 35%"}, {"frequency_cm-1": 124, "symmetry": "B3u (∥ a)", "relative_intensity": 0, "raman_active": false, "kinetic_energy": "Gd 65%, Hf 22%"}, {"frequency_cm-1": 126, "symmetry": "B2g", "relative_intensity": null, "raman_active": true, "kinetic_energy": "Gd 81%, Hf 16%"}, {"frequency_cm-1": 143, "symmetry": "B2g", "relative_intensity": null, "raman_active": true, "kinetic_energy": "Gd 52%, Hf 38%"}, {"frequency_cm-1": 144, "symmetry": "Ag", "relative_intensity": null, "raman_active": true, "kinetic_energy": "Gd 47%, Hf 29%, O 24%"}, {"frequency_cm-1": 150, "symmetry": "B1u (∥ c)", "relative_intensity": 0, "raman_active": false, "kinetic_energy": "Gd 67%, O 21%"}, {"frequency_cm-1": 160, "symmetry": "Ag", "relative_intensity": null, "raman_active": true, "kinetic_energy": "Gd 70%, Hf 20%"}, {"frequency_cm-1": 163, "symmetry": "B3u (∥ a)", "relative_intensity": 0, "raman_active": false, "kinetic_energy": "Gd 61%, Hf 29%"}, {"frequency_cm-1": 165, "symmetry": "B1u (∥ c)", "relative_intensity": 0, "raman_active": false, "kinetic_energy": "Gd 54%, Hf 38%"}, {"frequency_cm-1": 174, "symmetry": "B2g", "relative_intensity": null, "raman_active": true, "kinetic_energy": "Gd 63%, Hf 29%"}, {"frequency_cm-1": 176, "symmetry": "B2g", "relative_intensity": null, "raman_active": true, "kinetic_energy": "Gd 62%, Hf 28%"}, {"frequency_cm-1": 179, "symmetry": "B1u (∥ c)", "relative_intensity": 1, "raman_active": false, "kinetic_energy": "Gd 43%, Hf 37%, O 20%"}, {"frequency_cm-1": 179, "symmetry": "B3u (∥ a)", "relative_intensity": 15, "raman_active": false, "kinetic_energy": "Gd 47%, Hf 33%, O 20%"}, {"frequency_cm-1": 192, "symmetry": "B1u (∥ c)", "relative_intensity": 17, "raman_active": false, "kinetic_energy": "O 68%, Gd 32%"}, {"frequency_cm-1": 203, "symmetry": "Ag", "relative_intensity": null, "raman_active": true, "kinetic_energy": "Gd 76%, Hf 18%"}, {"frequency_cm-1": 207, "symmetry": "B3u (∥ a)", "relative_intensity": 0, "raman_active": false, "kinetic_energy": "O 73%, Gd 17%"}, {"frequency_cm-1": 225, "symmetry": "Ag", "relative_intensity": null, "raman_active": true, "kinetic_energy": "O 81%"}, {"frequency_cm-1": 229, "symmetry": "B2u (∥ b)", "relative_intensity": 100, "raman_active": false, "kinetic_energy": "O 92%"}, {"frequency_cm-1": 230, "symmetry": "B2g", "relative_intensity": null, "raman_active": true, "kinetic_energy": "O 79%, Gd 17%"}, {"frequency_cm-1": 234, "symmetry": "Au", "relative_intensity": null, "raman_active": false, "kinetic_energy": "O 94%"}, {"frequency_cm-1": 256, "symmetry": "B3g", "relative_intensity": null, "raman_active": true, "kinetic_energy": "O 95%"}, {"frequency_cm-1": 257, "symmetry": "Au", "relative_intensity": null, "raman_active": false, "kinetic_energy": "O 96%"}, {"frequency_cm-1": 258, "symmetry": "B1g", "relative_intensity": null, "raman_active": true, "kinetic_energy": "O 97%"}, {"frequency_cm-1": 265, "symmetry": "Ag", "relative_intensity": null, "raman_active": true, "kinetic_energy": "O 89%"}, {"frequency_cm-1": 266, "symmetry": "B2u (∥ b)", "relative_intensity": 7, "raman_active": false, "kinetic_energy": "O 98%"}, {"frequency_cm-1": 272, "symmetry": "B1u (∥ c)", "relative_intensity": 56, "raman_active": false, "kinetic_energy": "O 89%"}, {"frequency_cm-1": 273, "symmetry": "B2g", "relative_intensity": null, "raman_active": true, "kinetic_energy": "O 95%"}, {"frequency_cm-1": 278, "symmetry": "B3g", "relative_intensity": null, "raman_active": true, "kinetic_energy": "O 98%"}, {"frequency_cm-1": 279, "symmetry": "B3u (∥ a)", "relative_intensity": 73, "raman_active": false, "kinetic_energy": "O 93%"}, {"frequency_cm-1": 289, "symmetry": "B1g", "relative_intensity": null, "raman_active": true, "kinetic_energy": "O 99%"}, {"frequency_cm-1": 306, "symmetry": "B3u (∥ a)", "relative_intensity": 2, "raman_active": false, "kinetic_energy": "O 89%"}, {"frequency_cm-1": 330, "symmetry": "B2u (∥ b)", "relative_intensity": 88, "raman_active": false, "kinetic_energy": "O 94%"}, {"frequency_cm-1": 331, "symmetry": "B1u (∥ c)", "relative_intensity": 2, "raman_active": false, "kinetic_energy": "O 98%"}, {"frequency_cm-1": 344, "symmetry": "B3g", "relative_intensity": null, "raman_active": true, "kinetic_energy": "O 95%"}, {"frequency_cm-1": 348, "symmetry": "B3u (∥ a)", "relative_intensity": 16, "raman_active": false, "kinetic_energy": "O 98%"}, {"frequency_cm-1": 350, "symmetry": "B1u (∥ c)", "relative_intensity": 34, "raman_active": false, "kinetic_energy": "O 89%"}, {"frequency_cm-1": 350, "symmetry": "Ag", "relative_intensity": null, "raman_active": true, "kinetic_energy": "O 94%"}, {"frequency_cm-1": 353, "symmetry": "B2g", "relative_intensity": null, "raman_active": true, "kinetic_energy": "O 96%"}, {"frequency_cm-1": 356, "symmetry": "Ag", "relative_intensity": null, "raman_active": true, "kinetic_energy": "O 95%"}, {"frequency_cm-1": 367, "symmetry": "B1u (∥ c)", "relative_intensity": 63, "raman_active": false, "kinetic_energy": "O 86%"}, {"frequency_cm-1": 369, "symmetry": "Au", "relative_intensity": null, "raman_active": false, "kinetic_energy": "O 98%"}, {"frequency_cm-1": 370, "symmetry": "B2g", "relative_intensity": null, "raman_active": true, "kinetic_energy": "O 96%"}, {"frequency_cm-1": 373, "symmetry": "B3u (∥ a)", "relative_intensity": 19, "raman_active": false, "kinetic_energy": "O 95%"}, {"frequency_cm-1": 374, "symmetry": "B1g", "relative_intensity": null, "raman_active": true, "kinetic_energy": "O 99%"}, {"frequency_cm-1": 379, "symmetry": "Ag", "relative_intensity": null, "raman_active": true, "kinetic_energy": "O 92%"}, {"frequency_cm-1": 391, "symmetry": "B2g", "relative_intensity": null, "raman_active": true, "kinetic_energy": "O 93%"}, {"frequency_cm-1": 393, "symmetry": "B1g", "relative_intensity": null, "raman_active": true, "kinetic_energy": "O 97%"}, {"frequency_cm-1": 397, "symmetry": "Au", "relative_intensity": null, "raman_active": false, "kinetic_energy": "O 97%"}, {"frequency_cm-1": 430, "symmetry": "B2u (∥ b)", "relative_intensity": 5, "raman_active": false, "kinetic_energy": "O 99%"}, {"frequency_cm-1": 431, "symmetry": "B3g", "relative_intensity": null, "raman_active": true, "kinetic_energy": "O 99%"}, {"frequency_cm-1": 446, "symmetry": "B3u (∥ a)", "relative_intensity": 17, "raman_active": false, "kinetic_energy": "O 94%"}, {"frequency_cm-1": 447, "symmetry": "Ag", "relative_intensity": null, "raman_active": true, "kinetic_energy": "O 92%"}, {"frequency_cm-1": 452, "symmetry": "B1u (∥ c)", "relative_intensity": 8, "raman_active": false, "kinetic_energy": "O 95%"}, {"frequency_cm-1": 471, "symmetry": "B2g", "relative_intensity": null, "raman_active": true, "kinetic_energy": "O 98%"}, {"frequency_cm-1": 472, "symmetry": "Ag", "relative_intensity": null, "raman_active": true, "kinetic_energy": "O 97%"}, {"frequency_cm-1": 492, "symmetry": "B1u (∥ c)", "relative_intensity": 0, "raman_active": false, "kinetic_energy": "O 98%"}, {"frequency_cm-1": 500, "symmetry": "B2g", "relative_intensity": null, "raman_active": true, "kinetic_energy": "O 95%"}, {"frequency_cm-1": 517, "symmetry": "B3u (∥ a)", "relative_intensity": 8, "raman_active": false, "kinetic_energy": "O 96%"}, {"frequency_cm-1": 550, "symmetry": "B1u (∥ c)", "relative_intensity": 58, "raman_active": false, "kinetic_energy": "O 97%", "motion": "stretches Hf–O"}, {"frequency_cm-1": 550, "symmetry": "Ag", "relative_intensity": null, "raman_active": true, "kinetic_energy": "O 97%", "motion": "stretches Hf–O"}, {"frequency_cm-1": 587, "symmetry": "B3u (∥ a)", "relative_intensity": 47, "raman_active": false, "kinetic_energy": "O 94%", "motion": "stretches Hf–O"}, {"frequency_cm-1": 607, "symmetry": "B2g", "relative_intensity": null, "raman_active": true, "kinetic_energy": "O 92%", "motion": "stretches Hf–O"}, {"frequency_cm-1": 614, "symmetry": "Ag", "relative_intensity": null, "raman_active": true, "kinetic_energy": "O 92%", "motion": "stretches Hf–O"}, {"frequency_cm-1": 646, "symmetry": "B3g", "relative_intensity": null, "raman_active": true, "kinetic_energy": "O 97%", "motion": "stretches Hf–O"}, {"frequency_cm-1": 646, "symmetry": "B2u (∥ b)", "relative_intensity": 49, "raman_active": false, "kinetic_energy": "O 97%", "motion": "stretches Hf–O"}, {"frequency_cm-1": 648, "symmetry": "Au", "relative_intensity": null, "raman_active": false, "kinetic_energy": "O 97%", "motion": "stretches Hf–O"}, {"frequency_cm-1": 648, "symmetry": "B1g", "relative_intensity": null, "raman_active": true, "kinetic_energy": "O 97%", "motion": "stretches Hf–O"}, {"frequency_cm-1": 658, "symmetry": "B3u (∥ a)", "relative_intensity": 0, "raman_active": false, "kinetic_energy": "O 94%", "motion": "stretches Hf–O"}, {"frequency_cm-1": 678, "symmetry": "B2g", "relative_intensity": null, "raman_active": true, "kinetic_energy": "O 94%", "motion": "stretches Hf–O"}, {"frequency_cm-1": 683, "symmetry": "B1u (∥ c)", "relative_intensity": 0, "raman_active": false, "kinetic_energy": "O 98%", "motion": "stretches Hf–O"}, {"frequency_cm-1": 735, "symmetry": "Ag", "relative_intensity": null, "raman_active": true, "kinetic_energy": "O 99%", "motion": "stretches Hf–O"}, {"frequency_cm-1": 737, "symmetry": "B2g", "relative_intensity": null, "raman_active": true, "kinetic_energy": "O 96%", "motion": "stretches Hf–O"}, {"frequency_cm-1": 741, "symmetry": "B3u (∥ a)", "relative_intensity": 20, "raman_active": false, "kinetic_energy": "O 97%", "motion": "stretches Hf–O"}, {"frequency_cm-1": 747, "symmetry": "B1u (∥ c)", "relative_intensity": 2, "raman_active": false, "kinetic_energy": "O 94%", "motion": "stretches Hf–O"}]}, "ground_state": {"method": "r²SCAN", "program": "dft", "energy_above_hull_meV_per_atom": 49, "magnetic_order": "antiferromagnetic", "kind_of_order_is_decided_in_this_method": false}, "notes_on_the_results": {"notes": ["The second strongest line, at 330 cm⁻¹, is 88% as strong as the strongest, so a small error could make them change places.", "The Born charges, as means over directions and each element's atoms, are 3.93 for Gd, 4.32 for Hf and −2.44 for O. A line's dipole needn't follow from the mean Born charges, since their principal values run from −3.49 to −1.26 for O.", "The remaining notes are on the crystal's structure and ground state.", "The magnetic order is undecided, since the lowest states are too close to rank with confidence."]}, "run_times": {"this_property": ["r²SCAN finite-difference Γ-point phonons with their ground state (32 atoms, 20 k-points, spin-polarised): 14 min on 16 vCPUs (AMD EPYC).", "r²SCAN single point with Berry-phase polarisation, 33 runs (32 atoms, 36 k-points, spin-polarised): 30 s to 1.9 min each on 16 vCPUs, summing to 27 min.", "HSE06 single point (32 atoms, 6 k-points, spin-polarised): 45 s on 16 vCPUs (AMD EPYC).", "HSE06 DFPT permittivity and Born charges with their ground state (32 atoms, 6 k-points, further k-points of its own for the field's response, spin-polarised): 6.5 min on 32 vCPUs (AMD EPYC).", "Together these used 15 vCPU-hours."]}}